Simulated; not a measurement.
{"material": "amorphous SiO₂/largely crystalline HfO₂ with an oxide layer of 50% Cs and 50% Gd", "family": "dipole layers between amorphous silica and largely crystalline hafnia", "design": {"dopant": "Gd", "codopant": "Cs", "share": 50}, "added_cations_1e14_per_cm2": {"Cs": 3.63, "Gd": 3.63}, "method": "Learned potentials made this structure. NEP89 quenched the two films, and PET-MAD relaxed them, and then, with every mass set to 25 u, melted the middle of the stack at 5000 K, held it at 3200 K for 4.5 ps, cooled it to 1400 K in 9 ps and then to 100 K, and relaxed it. r²SCAN in VASP at 420 eV (PAW, Γ point, dipole correction) then relaxed it for up to 12 steps, towards 0.12 eV/Å. Atoms tagged 0 stayed where the potentials put them, and those tagged 2 moved as one body. A threshold shift is the vacuum step of a blank, which is the same stack with a layer of HfO₂, less this stack's. The learned potential is poor for open 4f shells, so it melted Y in place of Gd, and only the DFT relaxation tells the two apart. There Gd is trivalent, with its 4f electrons held in the core, so their levels are left out of the gap. Our DFT code has no PAW file of Eu, Gd or Yb with 4f in the core, so VASP calculated these cells. The undoped ones are our DFT code's.", "check_against_measurements": "This method missed its check: for six elements, differences between mean shifts were 0.32 V off, where 0.25 was allowed and predicting no change gives 0.44. That supports a large change's direction, and not its size. The other quantities are unchecked. No measured shift was compared for Cs. Measured with Gd alone, in other stacks: about −0.35 V from a cap of unknown dose, though +0.11 V without the gate's silicon overlayer (Caraveo-Frescas et al., Applied Physics Letters, 2012).", "limits": "There is no silicon channel, gate metal or fixed charge, and the layer was put at the interface by hand. The potentials have no explicit long-range electrostatics. PET-MAD's energies favour large dipoles more than r²SCAN's do, so it probably exaggerates differences between layers. The slab's free faces can set its gap. The melt's height is fixed by an assumed volume for each oxide, which the added thickness mostly repeats.", "note": "This is one small glass. Its step scatters from glass to glass by 0.6 to 1.2 V, depending on the layer, so only the mean of many is a prediction. A state's shares are of its weight inside VASP's PAW spheres, and another division would give other shares.", "zero_of_the_shifts": "The blank only adds HfO₂ to HfO₂, which should shift nothing, yet its vacuum step lies 0.26 ± 0.05 V from that of the stack with no layer, for an unknown cause. So the zero of these shifts is unsure by about that much, and those from the blank were mostly more negative than the measured ones.", "threshold_shift_of_all_cells_V": {"mean": -1.103, "standard_error": 0.09, "cells": 126, "mean_from_the_stack_with_no_layer": -0.842}, "r2SCAN": {"vacuum_step_hafnia_less_silica_eV": -0.353, "slab_gap_eV": 3.883, "highest_filled_state_shares": {"O": 0.88, "Si": 0.0, "Hf": 0.04, "Gd": 0.08, "Cs": 0.01}, "lowest_empty_state_shares": {"O": 0.57, "Si": 0.22, "Hf": 0.05, "Gd": 0.09, "Cs": 0.08}, "threshold_shift_V": -1.505, "largest_force_left_eV_per_angstrom": 0.15, "dopants": {"Cs": {"effective_coordination_number": 5.95, "oxygen_bond_angstrom": 3.156, "share_of_its_oxygens_on_Si": 0.61, "share_of_its_oxygens_on_Hf": 0.35}, "Gd": {"effective_coordination_number": 5.33, "oxygen_bond_angstrom": 2.301, "share_of_its_oxygens_on_Si": 0.19, "share_of_its_oxygens_on_Hf": 0.69}}, "Si_O_Si_bridges": 45, "oxygens_on_one_Si": 5, "O_O_bonds": 0}, "structure_from_the_learned_potentials": {"cell_angstrom": [10.5, 10.5, 30.0], "elements": "O O Si O Si O O O O O Si Si O O O O O O O Si O O Si O O O O O Si O O O O Si O Si O Si O O Si O O O Si O O O Si O Si Si Si Si Si O O O O O O O O O Si Si Si Si O Si O Si Hf O O O Hf Hf O O O O O O Hf Hf O O O O O O O O O O O O O O O Hf Hf O O Hf Hf O O Hf Hf O O O Hf O O Hf Hf Hf O Hf O O O O O Hf O O Hf Hf O Hf O O O O Hf Hf O O Hf Hf O Gd Cs Gd Cs O O Gd Cs Gd O O Cs O O O", "tags": "0001001101111000001110110011010100000101011001001011111111001111100000001122122121212221211112212222221121111222212211221121211222112111121211121111111111111111", "positions_angstrom": [[3.497, 2.172, 6.34], [4.709, 10.22, 8.667], [0.591, 2.062, 8.702], [7.368, 2.528, 9.306], [2.102, 1.363, 6.35], [1.678, 7.81, 5.242], [0.788, 2.16, 10.312], [3.913, 4.391, 12.747], [9.574, 1.588, 8.358], [8.64, 0.618, 10.627], [6.88, 3.966, 9.791], [8.258, 5.821, 11.647], [5.555, 3.952, 10.72], [1.025, 2.388, 5.685], [9.637, 4.157, 6.433], [4.038, 8.484, 5.894], [7.383, 0.137, 8.309], [5.687, 0.768, 6.5], [3.954, 6.078, 10.702], [4.13, 4.558, 11.149], [9.407, 6.626, 10.728], [10.448, 8.305, 8.975], [4.555, 1.011, 9.641], [8.08, 4.45, 10.769], [1.365, 6.654, 7.623], [8.922, 6.267, 8.054], [7.744, 8.125, 9.45], [2.405, 7.956, 9.897], [2.509, 8.99, 6.0], [7.318, 9.185, 11.788], [2.26, 10.498, 5.475], [3.081, 1.064, 10.278], [4.19, 7.248, 8.271], [8.236, 1.189, 9.177], [9.948, 6.637, 5.707], [6.011, 10.142, 7.641], [7.526, 5.428, 6.013], [3.963, 7.432, 9.851], [5.747, 3.474, 6.415], [5.081, 9.984, 13.224], [4.978, 2.168, 6.954], [6.846, 6.627, 11.412], [8.564, 5.642, 13.182], [4.911, 2.234, 8.598], [9.001, 5.64, 6.562], [6.185, 7.77, 14.35], [5.216, 6.1, 6.375], [1.629, 1.094, 7.898], [2.279, 2.308, 10.923], [0.963, 3.523, 8.062], [4.926, 8.457, 13.745], [9.152, 7.322, 9.26], [5.638, 0.877, 12.585], [3.489, 2.999, 13.503], [6.767, 8.099, 10.757], [2.956, 3.691, 10.429], [5.168, 8.331, 10.486], [2.302, 2.297, 12.54], [6.573, 4.87, 8.468], [2.074, 9.091, 7.553], [7.227, 1.013, 12.859], [5.498, 0.943, 10.958], [9.534, 10.209, 13.016], [2.892, 3.132, 14.948], [8.301, 10.466, 12.099], [6.244, 4.941, 6.861], [4.938, 7.596, 6.903], [1.471, 7.997, 8.548], [6.199, 8.6, 7.175], [1.042, 6.544, 6.024], [1.518, 5.007, 5.74], [0.704, 3.779, 6.46], [9.94, 8.911, 20.537], [6.442, 2.43, 19.204], [6.389, 6.553, 22.943], [9.889, 4.03, 22.753], [6.454, 3.87, 20.652], [8.139, 5.437, 23.235], [8.135, 9.316, 24.689], [8.172, 10.365, 21.096], [6.389, 4.028, 22.751], [8.081, 5.217, 21.15], [2.888, 6.552, 22.944], [9.231, 4.804, 18.895], [4.638, 5.438, 23.235], [1.137, 0.19, 23.221], [8.142, 6.878, 24.755], [10.205, 2.366, 19.544], [9.888, 1.309, 22.935], [4.615, 7.905, 20.859], [8.15, 7.92, 20.489], [6.382, 5.106, 18.996], [4.709, 5.246, 21.113], [4.636, 9.317, 24.692], [4.639, 6.877, 24.758], [2.59, 2.312, 19.597], [6.386, 9.28, 22.739], [4.637, 4.064, 24.704], [9.889, 6.555, 22.933], [4.636, 1.622, 24.749], [9.889, 9.283, 22.737], [6.389, 8.027, 24.325], [4.715, 6.474, 19.416], [4.581, 10.426, 21.063], [2.888, 9.278, 22.738], [8.056, 6.562, 18.818], [9.658, 3.956, 20.665], [1.205, 1.93, 17.259], [2.92, 10.304, 18.945], [1.137, 5.438, 23.234], [9.889, 8.025, 24.32], [1.139, 4.064, 24.706], [1.138, 1.621, 24.752], [4.716, 2.692, 20.894], [2.888, 8.026, 24.326], [2.888, 1.304, 22.933], [3.413, 4.861, 18.942], [4.662, 1.246, 19.396], [9.888, 2.771, 24.333], [6.388, 2.77, 24.331], [1.138, 4.929, 20.772], [1.141, 0.964, 19.062], [8.137, 4.063, 24.707], [10.067, 7.376, 18.92], [2.887, 4.028, 22.75], [2.917, 7.426, 18.933], [5.512, 4.744, 16.063], [4.637, 0.188, 23.219], [1.134, 6.876, 24.755], [6.388, 1.305, 22.937], [8.18, 1.2, 19.447], [3.094, 3.877, 20.66], [8.138, 1.621, 24.753], [2.868, 9.012, 20.564], [1.175, 10.45, 21.017], [6.222, 7.697, 18.918], [1.193, 7.848, 20.789], [1.137, 9.316, 24.691], [1.228, 6.282, 19.081], [8.138, 0.191, 23.22], [6.397, 10.478, 19.142], [9.887, 10.27, 19.013], [6.403, 9.042, 20.555], [2.888, 2.77, 24.329], [8.127, 2.652, 20.944], [7.186, 5.812, 15.219], [8.362, 9.642, 15.984], [6.507, 3.233, 17.123], [9.724, 2.851, 13.337], [8.362, 1.801, 17.543], [1.146, 4.968, 17.551], [9.91, 3.429, 17.299], [2.978, 10.451, 15.789], [2.908, 3.534, 17.096], [3.446, 8.037, 13.834], [8.305, 4.036, 15.963], [0.803, 7.882, 12.722], [7.999, 6.857, 16.922], [4.497, 2.038, 17.505], [4.796, 2.011, 13.369]]}, "structure_after_r2SCAN": {"cell_angstrom": [10.5, 10.5, 30.0], "elements": "O O Si O Si O O O O O Si Si O O O O O O O Si O O Si O O O O O Si O O O O Si O Si O Si O O Si O O O Si O O O Si O Si Si Si Si Si O O O O O O O O O Si Si Si Si O Si O Si Hf O O O Hf Hf O O O O O O Hf Hf O O O O O O O O O O O O O O O Hf Hf O O Hf Hf O O Hf Hf O O O Hf O O Hf Hf Hf O Hf O O O O O Hf O O Hf Hf O Hf O O O O Hf Hf O O Hf Hf O Gd Cs Gd Cs O O Gd Cs Gd O O Cs O O O", "tags": "0001001101111000001110110011010100000101011001001011111111001111100000001122122121212221211112212222221121111222212211221121211222112111121211121111111111111111", "positions_angstrom": [[3.497, 2.172, 6.34], [4.709, 10.22, 8.667], [0.591, 2.062, 8.702], [7.375, 2.53, 9.305], [2.102, 1.363, 6.35], [1.678, 7.81, 5.242], [0.805, 2.16, 10.308], [3.918, 4.436, 12.693], [9.574, 1.588, 8.358], [8.659, 0.623, 10.62], [6.897, 3.968, 9.791], [8.302, 5.84, 11.617], [5.578, 3.948, 10.719], [1.025, 2.388, 5.685], [9.637, 4.157, 6.433], [4.038, 8.484, 5.894], [7.383, 0.137, 8.309], [5.687, 0.768, 6.5], [3.972, 6.068, 10.636], [4.144, 4.562, 11.101], [9.44, 6.64, 10.705], [10.448, 8.305, 8.975], [4.565, 1.01, 9.642], [8.107, 4.464, 10.752], [1.365, 6.654, 7.623], [8.922, 6.267, 8.054], [7.744, 8.125, 9.429], [2.409, 7.964, 9.892], [2.509, 8.99, 6.0], [7.334, 9.2, 11.763], [2.26, 10.498, 5.475], [3.1, 1.046, 10.298], [4.19, 7.248, 8.271], [8.236, 1.189, 9.177], [9.948, 6.637, 5.707], [6.011, 10.142, 7.641], [7.526, 5.428, 6.013], [3.967, 7.45, 9.847], [5.747, 3.474, 6.415], [5.093, 10.014, 13.199], [4.978, 2.168, 6.954], [6.881, 6.638, 11.402], [8.66, 5.69, 13.139], [4.911, 2.234, 8.598], [9.001, 5.64, 6.562], [6.329, 7.906, 14.375], [5.216, 6.1, 6.375], [1.629, 1.094, 7.898], [2.299, 2.308, 10.911], [0.963, 3.523, 8.062], [5.026, 8.485, 13.746], [9.156, 7.334, 9.249], [5.67, 0.89, 12.552], [3.528, 3.041, 13.451], [6.778, 8.109, 10.744], [2.98, 3.678, 10.383], [5.18, 8.337, 10.48], [2.321, 2.334, 12.524], [6.573, 4.87, 8.468], [2.074, 9.091, 7.553], [7.257, 1.028, 12.841], [5.546, 0.931, 10.922], [9.56, 10.196, 13.004], [2.994, 3.228, 14.902], [8.327, 10.47, 12.092], [6.244, 4.941, 6.861], [4.938, 7.596, 6.903], [1.471, 7.997, 8.548], [6.199, 8.6, 7.175], [1.042, 6.544, 6.024], [1.518, 5.007, 5.74], [0.704, 3.779, 6.46], [10.477, 9.074, 20.402], [6.975, 2.554, 19.151], [6.923, 6.732, 22.786], [10.423, 4.208, 22.596], [6.976, 4.04, 20.532], [8.673, 5.616, 23.078], [8.669, 9.495, 24.532], [8.699, 10.548, 20.954], [6.923, 4.207, 22.594], [8.606, 5.421, 20.982], [3.423, 6.731, 22.788], [9.631, 4.881, 18.729], [5.172, 5.617, 23.078], [1.671, 0.369, 23.064], [8.676, 7.056, 24.598], [10.742, 2.536, 19.469], [10.422, 1.488, 22.778], [5.148, 8.098, 20.728], [8.682, 8.116, 20.351], [6.861, 5.25, 18.869], [5.234, 5.429, 20.978], [5.17, 9.496, 24.536], [5.173, 7.056, 24.601], [3.11, 2.531, 19.459], [6.92, 9.459, 22.583], [5.171, 4.242, 24.547], [10.423, 6.734, 22.776], [5.17, 1.8, 24.593], [10.423, 9.462, 22.581], [6.923, 8.206, 24.169], [5.236, 6.678, 19.305], [5.126, 10.607, 20.93], [3.423, 9.457, 22.582], [8.577, 6.695, 18.743], [10.18, 4.151, 20.514], [1.687, 2.069, 17.178], [3.458, 10.518, 18.852], [1.672, 5.616, 23.077], [10.423, 8.204, 24.163], [1.673, 4.243, 24.549], [1.672, 1.8, 24.595], [5.225, 2.896, 20.744], [3.423, 8.205, 24.169], [3.422, 1.483, 22.777], [3.865, 5.136, 18.863], [5.17, 1.414, 19.301], [10.423, 2.95, 24.176], [6.922, 2.949, 24.174], [1.652, 5.118, 20.634], [1.66, 1.171, 18.962], [8.671, 4.242, 24.551], [10.579, 7.468, 18.826], [3.421, 4.207, 22.593], [3.477, 7.672, 18.789], [5.709, 4.81, 16.065], [5.171, 0.367, 23.062], [1.668, 7.055, 24.598], [6.922, 1.484, 22.78], [8.728, 1.384, 19.361], [3.61, 4.077, 20.536], [8.672, 1.8, 24.597], [3.404, 9.209, 20.435], [1.71, 10.617, 20.889], [6.766, 7.855, 18.808], [1.742, 8.029, 20.624], [1.671, 9.495, 24.535], [1.821, 6.48, 18.966], [8.672, 0.37, 23.063], [6.928, 10.634, 18.998], [10.431, 10.432, 18.898], [6.94, 9.223, 20.416], [3.422, 2.949, 24.172], [8.665, 2.856, 20.825], [7.429, 5.942, 15.174], [8.433, 9.788, 16.057], [6.989, 3.373, 17.089], [9.797, 2.863, 13.302], [8.894, 1.965, 17.454], [1.646, 5.184, 17.458], [10.424, 3.617, 17.103], [3.322, 10.544, 15.828], [3.501, 3.787, 16.974], [3.58, 7.953, 13.78], [8.658, 4.148, 15.782], [0.849, 7.841, 12.88], [8.44, 6.925, 16.828], [5.02, 2.164, 17.411], [4.829, 2.056, 13.281]]}, "run_times": ["melt and quench of 2 cells with the learned potential PET-MAD, 64 runs (160 atoms): 2,176 to 5,678 s each on 4 vCPUs (AMD EPYC, Intel Xeon).", "r²SCAN relaxation in VASP, 126 runs (160 atoms): 1,190 to 7,216 s each on 16 vCPUs (AMD EPYC, Intel Xeon).", "HSE06 single point in VASP, 4 runs (160 atoms): 1,273 to 1,780 s each on 16 vCPUs (AMD EPYC, Intel Xeon)."]}